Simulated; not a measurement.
{"formula": "ZrTaAu", "space_group": "P4/nmm", "property": "relaxed structure and formation energy", "method": {"name": "r²SCAN", "program": "our DFT code", "known_error": "On alloys and other crystals with few anions or none in our tests, it missed measured formation enthalpies by 0.05 eV per atom and volumes by 1.5% on average. Its competing phases and elements may have used any of our builds. Put on one zero, their energies agreed within 0.13 meV per atom in nine of ten, but about one magnetic run in fifty ended in another state."}, "notes": ["A learned potential took the relaxation's first steps, and DFT finished it. No distortion of lower symmetry was looked for, except any that an order of spins or orbitals brings, so the crystal may be unstable against one.", "The values with spin–orbit coupling rest on a further run, with no atom moved. All the others leave it out. In our tests on six compounds, our DFT code and VASP differed by 0.01 eV per atom on average in the coupling's effect on the formation energy.", "The hull is built from a list of measured and predicted phases of these elements, in the same method. Most of those were relaxed by a learned potential and then loosely by DFT, which in a few left the potential's cell as it was.", "In our tests the cohesive energies of 22 transition metals missed by 0.4 eV per atom on average, and a compound carries its elements' errors in proportion.", "The states at the Fermi level are averaged over about 0.1 eV.", "The formation energy is relative to ω-Zr (lower in r²SCAN than its usual form), bcc Ta and fcc Au.", "Our list of phases has no other structure of this formula, so none was compared."], "structure": {"origin_choice": 2, "cell": {"a": 3.481, "c": 9.511}, "sites": [["Zr", "2c", 0.25, 0.25, 0.2388], ["Ta", "2c", 0.25, 0.25, 0.5745], ["Au", "2c", 0.25, 0.25, 0.9152]], "relaxed_in": "r²SCAN", "before_relaxation": {"source": "a calculated one from the Alexandria database", "space_group": "P4/nmm", "origin_choice": 2, "cell": {"a": 3.497, "c": 9.56}, "sites": [["Zr", "2c", 0.25, 0.25, 0.241], ["Ta", "2c", 0.25, 0.25, 0.5746], ["Au", "2c", 0.25, 0.25, 0.9151]]}}, "values": {"formation_energy_eV_per_atom": -0.345, "energy_above_hull_meV_per_atom": 57, "cohesive_energy_eV_per_atom": 6.04, "band_gap_eV": 0.0, "states_at_fermi_level_per_eV_per_atom": 0.8, "unenhanced_sommerfeld_coefficient_mJ_per_K2_per_mol_of_atoms": 1.89, "density_g_per_cm3": 13.52, "volume_Å3_per_atom": 19.2, "magnetic_order": "none", "formation_energy_with_spin_orbit_eV_per_atom": -0.36, "band_gap_with_spin_orbit_eV": 0.0, "states_at_fermi_level_with_spin_orbit_per_eV_per_atom": 0.81, "dimensions_of_bonding": 3, "is_polar": false, "nearest_neighbours_Å": {"Ta–Ta": 2.84, "Zr–Au": 2.86}, "neighbours": {"Zr": "5 Au (4 at 2.86 and 1 at 3.08 Å), 5 Ta (4 at 3.04 and 1 at 3.19 Å) and 4 Zr at 3.48 Å", "Ta": "8 Ta (4 at 2.84 and 4 at 3.48 Å), 5 Zr (4 at 3.04 and 1 at 3.19 Å) and 1 Au at 3.24 Å", "Au": "5 Zr (4 at 2.86 and 1 at 3.08 Å), 4 Au at 2.94 Å and 1 Ta at 3.24 Å"}, "lowest_mixture_of_other_formulas": [{"formula": "ZrAu", "space_group": "P4/nmm", "share_of_atoms": 0.667, "formation_energy_eV_per_atom": -0.599, "structure_is_by_analogy": true}, {"formula": "Ta", "space_group": "P-42_1m", "share_of_atoms": 0.333, "formation_energy_eV_per_atom": -0.01, "lies_below_the_elements_reference": true, "structure_is_from": "the Materials Project"}], "energy_above_that_mixture_meV_per_atom": 57}, "notes_on_the_results": {"notes": ["No lower state came from starting with parallel or opposed spins."]}, "run_times": {"relaxation_and_ground_state": ["The learned potential PET-MAD, first guess at the structure, which DFT may not use (6 atoms): 12 s on 4 vCPUs (AMD EPYC).", "Our DFT code, r²SCAN single point, 12 runs: from 6 s (6 atoms, 294 k-points, light settings) to 28 s (12 atoms, 144 k-points, spin-polarised, light settings) on 4 vCPUs (AMD EPYC), summing to 3.0 min.", "Our DFT code, r²SCAN single point (12 atoms, 144 k-points, spin-polarised, light settings): 13 s on 16 vCPUs (AMD EPYC).", "Our DFT code, r²SCAN relaxation (6 atoms, 324 k-points, 4 steps): 13 s on 4 vCPUs (AMD EPYC).", "Our DFT code, r²SCAN relaxation (6 atoms, 768 k-points, 4 steps): 8 s on 16 vCPUs (AMD EPYC).", "Our DFT code, r²SCAN single point with band energies (6 atoms, 384 k-points, bands at 196 k-points): 12 s on 4 vCPUs (AMD EPYC).", "Our DFT code, r²SCAN single point with density of states (6 atoms, 144 k-points, 1,152-point k-mesh for the density of states): 14 s on 4 vCPUs (AMD EPYC).", "Our DFT code, r²SCAN+SOC single point with density of states (6 atoms, 144 k-points, 1,152-point k-mesh for the density of states): 12 s on 16 vCPUs (AMD EPYC).", "Together these used 24 vCPU-minutes."]}}